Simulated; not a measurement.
{"formula": "HfCoSn", "space_group": "P-62m", "property": "Bader charges", "method": {"name": "r²SCAN, with Bader's analysis of the density", "program": "our DFT code", "known_error": "In our tests on over 100 crystals, our DFT code's and VASP's mean charges of an element differed by 0.01 e in the median, and by about 0.3 e at most, in perchlorates, where our DFT code's match a calculation with all the electrons."}, "notes": ["Sites are numbered by element in the order of the structure's list, and are given only where an element's atoms differ by 0.05 e or more.", "A Bader charge is not an oxidation state: in a salt it's usually smaller, and in an alloy it also counts how the atoms share the space.", "Our own script averages the atoms' charges, and gives any maximum of the density on a bond between two like atoms of a non-metal or metalloid to those atoms.", "Electrons between the atoms, as in an electride, count as an atom's unless the density has a maximum there.", "The values leave out spin–orbit coupling.", "The remaining notes are on the crystal's structure and ground state.", "r²SCAN puts the magnetic metals Cr, Fe and Co too low in energy beside many of their compounds, so one that has been made can seem unstable, most of all where that element is among its competing phases.", "r²SCAN can give a metal moments that are too large, or that the real one lacks, and can choose the wrong order."], "structure": {"cell": {"a": 7.11, "c": 3.543}, "sites": [["Hf", "3f", 0.3942, 0, 0], ["Co", "1a", 0, 0, 0], ["Co", "2d", "1/3", "2/3", 0.5], ["Sn", "3g", 0.7349, 0, 0.5]], "relaxed_in": "r²SCAN", "starting_structure": "a calculated one from the Alexandria database"}, "values": {"mean_charges_e": {"Hf": 1.49, "Co": -1.09, "Sn": -0.39}, "charges_of_unlike_sites_e": {"Co1": -0.92, "Co2": -1.18}, "mean_basin_volumes_Å3": {"Hf": 14.6, "Co": 16.5, "Sn": 20.5}}, "ground_state": {"method": "r²SCAN", "program": "our DFT code", "energy_above_hull_meV_per_atom": 13, "magnetic_order": "antiferromagnetic"}, "run_times": {"this_property": ["Our DFT code, r²SCAN single point with Bader charges (9 atoms, 686 k-points, spin-polarised): 70 s on 16 vCPUs (Intel Xeon)."]}}